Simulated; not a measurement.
{"formula": "RuPSe", "space_group": "P2_1/c", "property": "surface energy and band edges", "of": {"face": "(0 1 0)", "termination": "PSe, with Ru at 0.69 Å beneath it as cut"}, "method": {"name": "r²SCAN on a slab, with HSE06 for the band edges that are marked so", "program": "dft", "known_error": "In our tests on ten faces, ionisation energies were on average 0.4 eV off in HSE06 and 0.8 in r²SCAN, and up to 1.1 and 1.7 too low (MgO), and seven faces' affinities 0.3 and 0.4 eV off on average, and up to 0.9 and 1.2; the surface energy is untested."}, "notes": ["The band edges are the crystal's own, and leave out the face's states in the gap.", "The cut breaks 6.0 Ru–P (2.39 Å) and 6.0 Ru–Se (2.45 Å) bonds per nm², for the two new faces together.", "The slab is bare and stoichiometric. A learned potential (PET-OMat) chose its cut and starting positions, from which r²SCAN relaxed it, with its middle held. A reconstruction may have been missed."], "caution": "The crystal's structure or ground state is in some doubt; see the notes after the results.", "structure": {"cell": {"a": 5.937, "b": 5.948, "c": 6.016, "beta": 112.01}, "sites": [["Ru", "4e", 0.2355, 0.0098, 0.2102], ["P", "4e", 0.3553, 0.1282, 0.6203], ["Se", "4e", 0.1657, 0.6234, 0.308]], "relaxed_in": "r²SCAN", "starting_structure": "a calculated one from the Materials Project", "slab": {"atoms": 36, "thickness_A": 17.8, "surface_cell": {"a": 5.94, "b": 6.02, "gamma": 68.0}}}, "values": {"surface_energy_J_per_m2": 1.26, "ionisation_energy_eV": 5.03, "electron_affinity_eV": 4.7, "ionisation_energy_hse06_eV": 5.35, "electron_affinity_hse06_eV": 4.54, "gap_at_face_eV": 0.16, "filled_surface_states_above_valence_top_eV": 0.17, "tensile_surface_stress_averaged_over_directions_N_per_m": 0.1, "outer_atoms_move_out_from_slab_middle_A": {"Se": 0.07, "P": -0.14}}, "ground_state": {"method": "r²SCAN", "program": "dft", "energy_above_hull_meV_per_atom": 157, "magnetic_order": "none"}, "notes_on_the_results": {"notes": ["The band edges in HSE06 rest on its gap for the crystal, of 0.82 eV. In our tests on eight semiconductors of Ru or Ir, HSE06's gaps were 0.3 eV wider than measured on average, and r²SCAN's were the nearer in six.", "The remaining notes are on the crystal's structure and ground state.", "The crystal lies 157 meV per atom above another structure of this formula, one from our own calculations in space group P2_1/c too but with its atoms arranged differently.", "In r²SCAN, a gap as narrow as this crystal's is often half the real one, or less."]}, "run_times": {"this_property": ["The learned potential PET-OMat, first guess at the structure, which DFT may not use (12 atoms): 9 s on 4 vCPUs (AMD EPYC).", "The learned potential PET-OMat, screening and relaxations of candidate slabs, 3 runs (at most 128 atoms): from 45 s (1 face) to 6.4 min (14 faces) on 16 vCPUs (AMD EPYC), summing to 8.0 min.", "r²SCAN relaxation in a fixed cell, 8 runs (cell with vacuum): from 19 s (24 atoms, 16 k-points, 6 steps) to 79 s (36 atoms, 49 k-points, 8 steps) on 16 vCPUs (AMD EPYC), summing to 4.7 min.", "r²SCAN single point, 8 runs: from 11 s (24 atoms, 16 k-points, cell with vacuum) to 63 s (36 atoms, 100 k-points, cell with vacuum) on 16 vCPUs (AMD EPYC), summing to 4.2 min.", "r²SCAN single point, 4 runs: from 16 s (12 atoms, 150 k-points) to 52 s (24 atoms, 25 k-points, cell with vacuum) on 4 vCPUs (AMD EPYC), summing to 2.0 min.", "HSE06 single point with band energies (12 atoms, 80 k-points, bands at 3 k-points): 24 s on 16 vCPUs (AMD EPYC).", "HSE06 single point, 4 runs: from 24 s (12 atoms, 80 k-points) to 89 s (24 atoms, 16 k-points, cell with vacuum) on 16 vCPUs (AMD EPYC), summing to 4.0 min.", "r²SCAN single point with band energies, 2 runs (12 atoms, bands at 1 k-point): 12 s (80 k-points) and 13 s (96 k-points) on 4 vCPUs (AMD EPYC).", "r²SCAN single point with band energies (36 atoms, 25 k-points, bands at 29 k-points, cell with vacuum): 57 s on 16 vCPUs (AMD EPYC).", "Together these used 6.1 vCPU-hours.", "These runs were for 3 cuts of its faces together."]}}